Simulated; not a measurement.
{"formula": "La2Ir4InSb3", "space_group": "P-4m2", "property": "plasma frequency and Fermi velocity", "method": {"name": "r²SCAN", "program": "The DFT code and BoltzTraP2 26.3.1", "known_error": "In our tests on 28 metals, its plasma frequencies missed the measured ones by 13% in the median and were mostly too high, most of all in the magnets Fe and FeSn, at 1.7 and 2.6 times the measured."}, "notes": ["BoltzTraP2 interpolated the bands from 594 irreducible k-points. The sums over the Fermi surface are at 300 K, without spin–orbit coupling. The plasma frequency is Drude's, unscreened. All electrons are taken to have one mean free path λ, which isn't calculated. Correlations that make electrons heavier are left out."], "values": {"plasma_frequency_eV": 3.39, "rms_fermi_velocity_1e5_m_per_s": 3.91, "resistivity_times_mean_free_path_1e-16_ohm_m2": 18.4, "lowest_plasma_frequency_eV": 2.68, "highest_plasma_frequency_eV": 3.7, "resistivity_times_mean_free_path_along_best_axis_1e-16_ohm_m2": 15.6, "resistivity_times_mean_free_path_along_worst_axis_1e-16_ohm_m2": 28.8}, "structure": {"cell": {"a": 4.426, "c": 11.062}, "sites": [["La", "2g", 0, 0.5, 0.2507], ["Ir", "1a", 0, 0, 0], ["Ir", "1b", 0.5, 0.5, 0], ["Ir", "2g", 0, 0.5, 0.6358], ["In", "1c", 0.5, 0.5, 0.5], ["Sb", "1d", 0, 0, 0.5], ["Sb", "2g", 0, 0.5, 0.867]], "relaxed_in": "r²SCAN", "starting_structure": "a calculated one from the Alexandria database"}, "ground_state": {"method": "r²SCAN", "program": "dft", "energy_above_hull_meV_per_atom": 15, "magnetic_order": "none"}, "notes_on_the_results": {"notes": ["The plasma frequency is 3.70 eV in the ab plane and 2.68 along c, with a root mean square of 3.39. On their own k-mesh, these sums have 0.62 states per eV and atom at the Fermi level.", "The resistivity times λ is 15.6 × 10⁻¹⁶ Ω m² in the ab plane and 28.8 along c, with a harmonic mean of 18.4."]}, "run_times": {"this_property": ["r²SCAN single point with band energies (10 atoms, 196 k-points, bands at 50 k-points): 38 s on 4 vCPUs (Intel Xeon).", "r²SCAN single point with band energies, 6 runs (10 atoms, 196 k-points): from 12 s (bands at 105 k-points) to 34 s (bands at 320 k-points) on 16 vCPUs (AMD EPYC), summing to 2.6 min.", "BoltzTraP2, band interpolation and Boltzmann transport, 4 runs (10 atoms, 8 bands): from 3 s (50 irreducible k-points) to 5 s (594 irreducible k-points) on 4 vCPUs (Intel Xeon), summing to 14 s.", "Together these used 46 vCPU-minutes."]}}